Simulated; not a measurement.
{"formula": "Ag5SF5", "space_group": "C2/m", "property": "plasma frequency and Fermi velocity", "method": {"name": "r²SCAN", "program": "The DFT code and BoltzTraP2 26.3.1", "known_error": "In our tests on 28 metals, its plasma frequencies missed the measured ones by 13% in the median and were mostly too high, most of all in the magnets Fe and FeSn, at 1.7 and 2.6 times the measured."}, "notes": ["BoltzTraP2 interpolated the bands from 349 irreducible k-points. The sums over the Fermi surface are at 300 K, without spin–orbit coupling. The plasma frequency is Drude's, unscreened. All electrons are taken to have one mean free path λ, which isn't calculated. Correlations that make electrons heavier are left out."], "values": {"plasma_frequency_eV": 2.14, "rms_fermi_velocity_1e5_m_per_s": 2.56, "resistivity_times_mean_free_path_1e-16_ohm_m2": 28.3, "lowest_plasma_frequency_eV": 1.0, "highest_plasma_frequency_eV": 2.56, "resistivity_times_mean_free_path_along_best_axis_1e-16_ohm_m2": 20.0, "resistivity_times_mean_free_path_along_worst_axis_1e-16_ohm_m2": 118}, "structure": {"cell": {"a": 10.863, "b": 4.87, "c": 7.015, "beta": 107.76}, "sites": [["Ag", "2a", 0, 0, 0], ["Ag", "4i", 0.3425, 0, 0.6693], ["Ag", "4i", 0.3436, 0, 0.1801], ["S", "2b", 0, 0.5, 0], ["F", "2d", 0, 0.5, 0.5], ["F", "4i", 0.1851, 0, 0.8506], ["F", "4i", 0.2055, 0, 0.3568]], "relaxed_in": "r²SCAN", "starting_structure": "a calculated one from the Alexandria database"}, "ground_state": {"method": "r²SCAN", "program": "dft", "energy_above_hull_meV_per_atom": 57, "magnetic_order": "none"}, "notes_on_the_results": {"notes": ["The plasma frequency is 2.56 eV along c, 2.49 along b and 1.00 normal to the bc plane, with a root mean square of 2.14. On their own k-mesh, these sums have 0.43 states per eV and atom at the Fermi level.", "The resistivity times λ is 20.0 × 10⁻¹⁶ Ω m² along b, 21.1 along c and 118 normal to the bc plane, with a harmonic mean of 28.3."]}, "run_times": {"this_property": ["r²SCAN single point with band energies, 3 runs (11 atoms, 240 k-points): from 10 s (bands at 128 k-points) to 16 s (bands at 320 k-points) on 16 vCPUs, summing to 40 s.", "BoltzTraP2, band interpolation and Boltzmann transport, 2 runs (11 atoms, 3 bands): 2 s (128 irreducible k-points) and 2 s (349 irreducible k-points) on 4 vCPUs (AMD EPYC).", "Together these used 11 vCPU-minutes."]}}